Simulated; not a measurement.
{"formula": "Sr2SnS3F2", "space_group": "Pnma", "property": "an insulator's quasiparticle gap, as photoemission measures it", "method": {"name": "G₀W₀, starting from the crystal as relaxed in r²SCAN", "program": "dft", "settings": {"start": "PBE"}, "as_run": ["G₀W₀ from PBE, by the DFT code, on the structure that r²SCAN relaxed in the DFT code, with the screening's full dependence on frequency and without spin–orbit coupling or phonons."], "by_quantity": ["band gap, least direct gap: G₀W₀ from PBE"], "in_general": "One step of many-body perturbation theory corrects a starting functional's band edges for screened exchange and correlation. Excitons, phonons and spin–orbit coupling, which usually lower absorption edges, are left out. Started from r²SCAN it averaged 0.1 eV above 24 simple solids' measured gaps, and started from HSE06 0.3, scattering by 0.2. From r²SCAN, shallow filled d levels left gaps too narrow, by 1.4 eV in CuCl and 0.5 in ZnO, probably partly because our basis is incomplete. The DFT code calculates the quasiparticle levels. Our own scripts extrapolate them in plane waves and k-points, interpolate the corrections onto the crystal's denser bands, and for heavy atoms may estimate spin–orbit coupling from its effect in r²SCAN.", "caveats": ["One step of GW depends on its start. From PBE it usually leaves gaps too narrow, most with shallow filled d levels, or where it more than doubles PBE's gap."]}, "notes": ["G₀W₀ from PBE, by the DFT code, on the structure that r²SCAN relaxed in the DFT code, with the screening's full dependence on frequency and without spin–orbit coupling or phonons."], "structure": {"cell": {"a": 5.967, "b": 18.898, "c": 5.975}, "sites": [["Sr", "8d", 0.2469, 0.073, -0.0024], ["Sn", "4c", 0.343, 0.25, 0.5727], ["S", "4c", 0.2511, 0.25, -0.0238], ["S", "8d", 0.2571, 0.6326, -0.0137], ["F", "8d", 0.0008, 0.4997, 0.2525]], "relaxed_in": "r²SCAN", "starting_structure": "a measured one from the Crystallography Open Database"}, "values": {"band_gap_by_G₀W₀_from_PBE_in_eV": 3.67, "least_direct_gap_by_G₀W₀_from_PBE_in_eV": 3.67, "excess_of_the_least_direct_gap_over_the_band_gap_by_G₀W₀_from_PBE_in_eV": 0}, "notes_on_the_results": {"notes": ["Band gap by G₀W₀: 3.67 eV, direct, at Γ.", "In PBE, G₀W₀'s two edge states lie 2.14 eV apart. With bare exact exchange in place of PBE's exchange and correlation they would lie 9.3 eV apart, so screening takes back 5.7 eV. The quasiparticles' weights Z are 0.76 at the top and 0.79 at the bottom.", "Convergence: 9 k-points, with the screening and the empty bands cut off at 100 eV, give an unconverged 3.63 eV. Extrapolating the mesh, from 4 and 9 points, changes that by −0.01 eV. Extrapolating the basis, by runs with harder PAW files and cutoffs of up to 260 eV on a coarser mesh, and by a remainder that is fitted to higher cutoffs in small cells, changes it by +0.05 eV. The numerical error is about ±0.05 eV, mostly from the basis.", "Spin–orbit coupling changes r²SCAN's gap by under 0.02 eV."], "on_the_method": {"caveats": ["The numerical error is about ±0.05 eV, mostly from the basis."], "uncertainty_of_the_calculation": {"band gap": "0.05 eV"}}}, "run_times": {"this_calculation": ["G₀W₀@PBE quasiparticle energies with their ground state, 3 runs (32 atoms): from 4.0 min (2 k-points, 1,794 bands, 105 eV screening cutoff) to 8.9 min (9 k-points, 1,662 bands, 100 eV screening cutoff) on 16 vCPUs (AMD EPYC), summing to 17 min.", "G₀W₀@PBE quasiparticle energies with their ground state (32 atoms, 2 k-points, 1,662 bands, 100 eV screening cutoff): 5.4 min on 4 vCPUs (AMD EPYC).", "G₀W₀@PBE quasiparticle energies with their ground state, 2 runs (32 atoms, 2 k-points): 6.3 min (3,391 bands, 165 eV screening cutoff) and 45 min (6,562 bands, 260 eV screening cutoff) on 60 vCPUs (AMD EPYC).", "r²SCAN single point with band energies (32 atoms, 16 k-points, bands at 4 k-points): 23 s on 4 vCPUs (AMD EPYC).", "r²SCAN+SOC single point with band energies (32 atoms, 16 k-points, with a search for the band edges over many further k-points): 39 s on 16 vCPUs (AMD EPYC).", "Together these used 56 vCPU-hours."]}}